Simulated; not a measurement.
{"formula": "SrCe2Se2F4", "space_group": "I4/mmm", "property": "band gap", "method": {"name": "HSE06, without phonons or spin–orbit coupling", "program": "dft", "known_error": "We have no test on such magnets, and in our tests on 44 magnetic insulators of 3d metals HSE06 missed the measured gap by 0.7 eV on average."}, "notes": ["Coordinates of k are in the reciprocal axes of the conventional cell.", "The remaining notes are on the crystal's structure and ground state.", "r²SCAN leaves the 4f electron of trivalent Ce at the Fermi level, which can make an insulator a metal. A partly filled 4f shell has several states in r²SCAN, and a calculation can end in one that is up to 0.1 eV per atom above the lowest.", "r²SCAN can choose the wrong magnetic order, or give one to a crystal that really has none."], "caution": "The crystal's structure or ground state is in some doubt; see the notes after the results.", "values": {"band_gap_eV": 2.16, "gap_type": "direct", "valence_top_at": "zone-boundary point k = (0, 0, 1)", "conduction_bottom_at": "zone-boundary point k = (0, 0, 1)", "least_direct_gap_eV": 2.16}, "structure": {"cell": {"a": 4.091, "c": 20.175}, "sites": [["Sr", "2a", 0, 0, 0], ["Ce", "4e", 0, 0, 0.3501], ["Se", "4e", 0, 0, 0.1969], ["F", "8g", 0, 0.5, 0.0706]], "relaxed_in": "r²SCAN", "starting_structure": "a calculated one, made by putting other elements into a structure from the Materials Project or the Crystallography Open Database and relaxing it with the learned potential PET-OMat"}, "ground_state": {"method": "r²SCAN", "program": "dft", "energy_above_hull_meV_per_atom": 12, "band_gap_eV": 0.75, "magnetic_order": "antiferromagnetic", "kind_of_order_is_decided_in_this_method": false}, "notes_on_the_results": {"notes": ["The remaining notes are on the crystal's structure and ground state.", "The magnetic order is undecided, since the lowest states are too close to rank with confidence.", "The gap depends on the order: in r²SCAN and on the same k-points, another state, with a net moment of 2.0 μB per formula unit, has a gap that is 0.10 eV narrower."]}, "run_times": {"this_property": ["HSE06 single point with band energies (9 atoms, 49 k-points, bands at 4 k-points, spin-polarised): 2.2 min on 16 vCPUs (AMD EPYC)."]}}